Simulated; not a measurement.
{"formula": "Ti2AuGa", "space_group": "P4/mmm", "property": "orbital make-up of the electronic states", "method": {"name": "r²SCAN, with Löwdin's projections of the states", "program": "our DFT code", "known_error": "In our tests on 61 crystals, our DFT code and VASP agreed within 0.05 eV on a centre and 1 point on a share nine times in ten, but another choice of orbitals often changes a share by 10 to 60% of itself, and typically moves a centre by 0.1 eV, or by 0.3 for an early metal's d and 0.7 for a metal's p."}, "notes": ["Our DFT code projects the states on free atoms' orbitals, made orthogonal by Löwdin's method, and our own script averages over energy, so counts and shares are approximate.", "A shell's centre is the mean energy of the middle 80% of its filled states, over all its element's atoms, and its marks are the means around their 10% and 90% points. Its count includes its share of the bonds, so a formally empty shell has one too.", "Energies are from the Fermi level, and states are counted down to −12 eV, or −17 for Ti 3d, Ga 4s and Ga 4p. A shell may have gaps between its marks, so its centre is a mean and needn't be a level. Weight in a distant band can pull a mark far out, and the centre too.", "Densities of states are of both spins, and are converged to about 5%, except beside narrow peaks and in dips. Those at the Fermi level are averaged over about 0.1 eV, so beside a steep edge they take in its tail.", "The rest of the states lies in shells that aren't named, such as most elements' outer s, or in no orbital, as between the atoms. Most metals' empty p shells aren't projected on, so their neighbours' counts and shares take in part of that weight.", "These states are calculated without spin–orbit coupling, which would split Au 5d.", "The remaining notes are on the crystal's structure and ground state.", "r²SCAN can give a metal moments that are too large, or that the real one lacks, and can choose the wrong order."], "caution": "The crystal's structure or ground state is in some doubt; see the notes after the results.", "values": {"filled_shells": {"Ti 3d": {"electrons_per_atom": 2.9, "centre_eV": -1.81, "lower_mark_eV": -5.4, "upper_mark_eV": -0.4}, "Au 5d": {"electrons_per_atom": 9.6, "centre_eV": -5.32, "lower_mark_eV": -6.5, "upper_mark_eV": -3.5}, "Ga 4s": {"electrons_per_atom": 1.1, "centre_eV": -7.01, "lower_mark_eV": -9.6, "upper_mark_eV": -3.3}, "Ga 4p": {"electrons_per_atom": 2.5, "centre_eV": -3.29, "lower_mark_eV": -7.5, "upper_mark_eV": -1.2}}, "states_at_the_fermi_level_per_eV_per_atom": 0.56, "mean_states_per_eV_per_atom_in_ranges_from_the_fermi_level": {"−1.5 to 0 eV": 0.67, "−0.3 to 0 eV": 0.52, "0 to 0.3 eV": 0.6, "0 to 1.5 eV": 0.97}, "shares_at_the_fermi_level_percent": {"Ti 3d": 77, "Ga 4p": 6, "Au 5d": 5, "Ga 4s": 1, "the rest": 10}, "states_at_the_fermi_level_per_eV_per_atom_of_its_element": {"Ti 3d": 0.87, "Au 5d": 0.12, "Ga 4s": 0.016, "Ga 4p": 0.14}}, "structure": {"cell": {"a": 2.887, "c": 7.811}, "sites": [["Ti", "2g", 0, 0, 0.2566], ["Au", "1c", 0.5, 0.5, 0], ["Ga", "1d", 0.5, 0.5, 0.5]], "relaxed_in": "r²SCAN", "starting_structure": "a calculated one from the Alexandria database"}, "ground_state": {"method": "r²SCAN", "program": "our DFT code", "energy_above_hull_meV_per_atom": 20, "magnetic_order": "antiferromagnetic", "kind_of_order_is_decided_in_this_method": false}, "notes_on_the_results": {"notes": ["Within 1.5 eV of the Fermi level the density of states, per eV and atom and averaged over about 0.1 eV, is highest (1.61) at +1.45 eV. Within 1.5 eV of the Fermi level it is lowest (0.48) at −0.30 eV.", "The remaining notes are on the crystal's structure and ground state.", "The magnetic order is undecided, since the lowest states are too close to rank with confidence."]}, "run_times": {"this_property": ["Our DFT code, r²SCAN single point with density of states (8 atoms, 432 k-points, 2,645-point k-mesh for the density of states, spin-polarised): 51 s on 16 vCPUs (AMD EPYC)."]}}